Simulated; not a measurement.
{"formula": "Ca2Mg5Si8O22(OH)2", "space_group": "C2/m", "property": "the electronic and static permittivities, Born charges and optical vibrations at Γ", "method": {"name": "the dielectric response, starting from the crystal as relaxed in BLYP", "program": "our DFT code", "run_in": "BLYP", "as_run": ["Our DFT code calculated the response to a field and the vibrations at Γ by perturbation theory in BLYP, for the relaxed crystal."], "by_quantity": ["birefringence: BLYP, of the electrons alone, at long wavelengths; in size", "refractive index: BLYP, of the electrons alone, at long wavelengths"], "in_general": "Perturbation theory gives the electronic permittivity and, except in most magnets, the Born charges. Where it can't take the ground state's functional, another stands in. Harmonic vibrations give the ions' part. Against measurements, r²SCAN's electronic permittivity was typically 5% off (HSE06's 2%), at worst 31% high or 66% low, and the top frequency 3%. Across 120 crystals, r²SCAN's static permittivity was typically 4% off below 20, and 21% above. Our DFT code gives the electrons' response and force constants. A repeat uses VASP. Our own scripts take slopes where runs give only forces or Berry phases, impose symmetry and sum rules, find the modes, and apply Gonze and Lee's formulas."}, "notes": ["Our DFT code calculated the response to a field and the vibrations at Γ by perturbation theory in BLYP, for the relaxed crystal."], "structure": {"cell": {"a": 10.095, "b": 18.354, "c": 5.383, "beta": 103.97}, "sites": [["Ca", "4g", 0, 0.2779, 0], ["Mg", "2c", 0, 0, 0.5], ["Mg", "4g", 0, 0.0884, 0], ["Mg", "4h", 0, 0.1786, 0.5], ["H", "4i", 0.2044, 0, 0.2607], ["Si", "8j", 0.2137, 0.3292, 0.7015], ["Si", "8j", 0.2251, 0.4158, 0.2105], ["O", "4i", 0.1059, 0, 0.2128], ["O", "4i", 0.3291, 0, 0.7909], ["O", "8j", 0.1093, 0.0871, 0.7159], ["O", "8j", 0.1192, 0.173, 0.2222], ["O", "8j", 0.1314, 0.2544, 0.7049], ["O", "8j", 0.1599, 0.3686, 0.4136], ["O", "8j", 0.1613, 0.3799, 0.9244]], "relaxed_in": "BLYP", "starting_structure": "a measured one from the Crystallography Open Database"}, "values": {"electronic_permittivity": 2.68, "static_permittivity": 7.2, "refractive_index": 1.636, "birefringence": 0.036, "lowest_optical_vibration_at_Γ_in_cm⁻¹": 61, "highest_vibration_at_Γ_without_the_longitudinal_shift_in_cm⁻¹": 3727, "highest_vibration_at_Γ_with_the_longitudinal_shift_in_cm⁻¹": 3728}, "notes_on_the_results": {"notes": ["Electronic permittivity ε∞, with the ions held: 2.68 along b, and from 2.62 to 2.73 in the plane of a and c, with a mean of 2.68. Well below the gap and above the vibrations, the mean gives a refractive index of 1.636, and the birefringence is 0.036.", "Born charges in e, as means over directions, with their range over an element's sites: Ca +2.42, Mg +2.05 to +2.13, H +0.35, Si +3.12 to +3.26, O −1.80 to −1.35.", "Static permittivity, with the ions free and the cell held: 7.02 along b, and from 6.37 to 8.10 in the plane of a and c, with a mean of 7.16. Of the 4.48 that the ions add to the mean, 0.61 comes from the vibration at 433 cm⁻¹ (kinetic energy 67% O and 25% Si), 0.40 from that at 432 cm⁻¹ (64% O and 30% Si) and 0.39 from that at 108 cm⁻¹ (50% O and 43% Ca). The polar vibrations' mean frequency, weighted by what each adds and taken over inverse squares, is 228 cm⁻¹.", "Optical vibrations at Γ, without the longitudinal shift, run from 61 to 3727 cm⁻¹, and number 120. The lowest one's kinetic energy is 49% O, 28% Ca and 21% Si, and the highest one's 94% H. With the field that a long polar wave brings, the highest frequency in any direction is 3728 cm⁻¹."]}, "run_times": {"this_calculation": ["Our DFT code, BLYP DFPT Γ-point phonons, permittivity and Born charges with their ground state (41 atoms, 20 k-points, further k-points of its own for the field's response): 2.0 min on 16 vCPUs (Intel Xeon)."]}}